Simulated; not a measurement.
{"formula": "Hf8C3N2", "space_group": "C2/m", "property": "electric field gradients and quadrupole couplings", "method": {"name": "r²SCAN", "program": "dft", "known_error": "In our tests on 74 crystals, 83 quadrupole couplings of various elements lay typically 10% from the measured ones, and within 25% four times in five, though small ones can be far off."}, "notes": ["The gradients are for atoms at rest. Vzz is the tensor's principal value of largest size. A coupling is the size of eQVzz/h, for the isotope's tabulated quadrupole moment Q (Stone, IAEA, INDC(NDS)-0833, 2021). A site's number counts its element's sites in the structure's order.", "Spin–orbit coupling is left out, which can move the gradients at and beside Hf. In our tests it moved some heavy elements' by next to nothing, and Bi's in Bi₂Se₃ by over half."], "caution": "Some of these results are doubtful; see the notes after them.", "structure": {"cell": {"a": 11.225, "b": 6.47, "c": 5.648, "beta": 110.08}, "sites": [["Hf", "4i", 0.1223, 0, 0.7447], ["Hf", "4i", 0.3753, 0, 0.2664], ["Hf", "8j", 0.1241, 0.244, 0.2617], ["C", "2a", 0, 0, 0], ["C", "4h", 0, 0.2505, 0.5], ["N", "4i", 0.2496, 0, 0.4987]], "relaxed_in": "r²SCAN", "starting_structure": "a calculated one from the Alexandria database"}, "values": {"sites": {"Hf1": {"Vzz_1e21_V_per_m2": -8.27, "asymmetry": 0.01, "isotope": "177Hf", "quadrupole_coupling_size_MHz": 674, "highest_NQR_line_MHz": 144}, "Hf2": {"Vzz_1e21_V_per_m2": 8.35, "asymmetry": 0.44, "isotope": "177Hf", "quadrupole_coupling_size_MHz": 681, "highest_NQR_line_MHz": 143}, "Hf3": {"Vzz_1e21_V_per_m2": 13.6, "asymmetry": 0.93, "isotope": "177Hf", "quadrupole_coupling_size_MHz": 1110, "highest_NQR_line_MHz": 216}, "C1": {"Vzz_1e21_V_per_m2": -0.79, "asymmetry": 0.39}, "C2": {"Vzz_1e21_V_per_m2": -0.28, "asymmetry": 0.95}, "N": {"Vzz_1e21_V_per_m2": -0.56, "asymmetry": 0.8, "Vzz_axis": "at 39° to its shortest bond (to Hf)", "isotope": "14N", "quadrupole_coupling_size_MHz": 0.279, "highest_NQR_line_MHz": 0.265}}}, "ground_state": {"method": "r²SCAN", "program": "dft", "energy_above_hull_meV_per_atom": 19, "magnetic_order": "none"}, "notes_on_the_results": {"notes": ["By Löwdin's projections, N's p orbital along the axis of Vzz holds 1.41 electrons, and the two across it 1.39 each on average. These counts move charge from anions to cations, so they compare only between sites with like neighbours, and to about 0.03 electron. In our tests an imbalance of under 0.2 electron followed the gradient poorly.", "At Hf1, Hf2, Hf3, C1 and C2, a coarser mesh of k-points may change the gradient by up to a quarter, or by 0.04 × 10²¹ V/m² where it is small.", "Where the asymmetry is near 1, Vzz's sign and axis say little."]}, "run_times": {"this_property": ["r²SCAN single point with electric field gradients, 2 runs (13 atoms): 19 s (480 k-points) and 40 s (1,000 k-points) on 16 vCPUs (AMD EPYC).", "r²SCAN single point (13 atoms, 480 k-points): 25 s on 16 vCPUs (AMD EPYC).", "Together these used 22 vCPU-minutes."]}}